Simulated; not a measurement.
{"formula": "Ba2PtSn", "space_group": "P2_1/m", "property": "relaxed structure and formation energy", "method": {"name": "r²SCAN", "program": "our DFT code", "known_error": "On alloys and other crystals with few anions or none in our tests, it missed measured formation enthalpies by 0.05 eV per atom and volumes by 1.5% on average. Its competing phases and elements may have used any of our builds. Put on one zero, their energies agreed within 0.13 meV per atom in nine of ten, but about one magnetic run in fifty ended in another state."}, "notes": ["A learned potential took the relaxation's first steps, and DFT finished it. No distortion of lower symmetry was looked for, except any that an order of spins or orbitals brings, so the crystal may be unstable against one.", "The values with spin–orbit coupling rest on a further run, with no atom moved. All the others leave it out. In our tests on six compounds, our DFT code and VASP differed by 0.01 eV per atom on average in the coupling's effect on the formation energy.", "The hull is built from a list of measured and predicted phases of these elements, in the same method. Most of those were relaxed by a learned potential and then loosely by DFT, which in a few left the potential's cell as it was.", "In our tests the cohesive energies of 22 transition metals missed by 0.4 eV per atom on average, and a compound carries its elements' errors in proportion.", "A label such as Ba1 counts that element's sites, in the structure's order.", "The formation energy is relative to bcc Ba, fcc Pt and grey Sn.", "Our list of phases has no other structure of this formula, so none was compared.", "r²SCAN puts grey tin, the reference for Sn, about 0.1 eV per atom too far below white tin, the metal (against the real difference in Mehl et al., arXiv:2010.07168). So a metal's formation energy can be about 0.1 eV too high for each Sn atom, as our fit to measured intermetallics also finds, with a wide scatter. That changes its energy above the hull only where elemental Sn is a competing phase."], "caution": "Some of these results are doubtful; see the notes after them.", "values": {"formation_energy_eV_per_atom": -0.819, "energy_above_hull_meV_per_atom": 54, "cohesive_energy_eV_per_atom": 4.07, "band_gap_eV": 0.0, "states_at_fermi_level_per_eV_per_atom": 0.1, "unenhanced_sommerfeld_coefficient_mJ_per_K2_per_mol_of_atoms": 0.22, "density_g_per_cm3": 6.89, "volume_Å3_per_atom": 35.45, "magnetic_order": "none", "formation_energy_with_spin_orbit_eV_per_atom": -0.793, "band_gap_with_spin_orbit_eV": 0.0, "states_at_fermi_level_with_spin_orbit_per_eV_per_atom": 0.11, "dimensions_of_bonding": 3, "is_polar": false, "nearest_neighbours_Å": {"Pt–Sn": 2.71, "Ba–Pt": 3.14}, "neighbours": {"Ba1": "3 Pt (1 at 3.14 and 2 at 3.85 Å), 4 Sn (1 at 3.42, 1 at 3.58 and 2 at 3.65 Å) and 2 Ba at 3.88 Å", "Ba2": "4 Pt (1 at 3.15, 1 at 3.39 and 2 at 3.85 Å) and 3 Sn (1 at 3.41 and 2 at 3.72 Å)", "Pt": "2 Sn at 2.71 Å (136° apart) and 7 Ba (3 at 3.14 to 3.39 and 4 at 3.85 Å)", "Sn": "2 Pt at 2.71 Å (136° apart) and 7 Ba at 3.41 to 3.72 Å"}, "lowest_mixture_of_other_formulas": [{"formula": "Ba3Sn2", "space_group": "P4_32_12", "share_of_atoms": 0.417, "formation_energy_eV_per_atom": -0.802, "structure_is_from": "the Materials Project"}, {"formula": "BaPt", "space_group": "P6_3/mmc", "share_of_atoms": 0.333, "formation_energy_eV_per_atom": -0.893, "structure_is_from": "the Materials Project"}, {"formula": "BaPtSn", "space_group": "P2_13", "share_of_atoms": 0.25, "formation_energy_eV_per_atom": -0.963, "structure_is_by_analogy": true}], "energy_above_that_mixture_meV_per_atom": 54}, "structure": {"cell": {"a": 6.081, "b": 5.025, "c": 9.419, "beta": 99.88}, "sites": [["Ba", "2e", 0.2185, 0.25, 0.4514], ["Ba", "2e", 0.7275, 0.25, 0.9074], ["Pt", "2e", 0.1716, 0.25, 0.7779], ["Sn", "2e", 0.6842, 0.25, 0.264]], "relaxed_in": "r²SCAN", "before_relaxation": {"source": "a calculated one from the Alexandria database", "space_group": "P2_1/m", "cell": {"a": 6.186, "b": 4.983, "c": 9.514, "beta": 100.97}, "sites": [["Ba", "2e", 0.216, 0.25, 0.4441], ["Ba", "2e", 0.7263, 0.25, 0.9129], ["Pt", "2e", 0.1686, 0.25, 0.7774], ["Sn", "2e", 0.6783, 0.25, 0.266]]}}, "notes_on_the_results": {"notes": ["The states at the Fermi level are averaged over about 0.1 eV. Its bands overlap so little that this average may be what gives it most of them, so they and the Sommerfeld coefficient are only rough.", "In a separate calculation of its elastic constants at 0 K, a strain lowered the structure's energy, so it came out mechanically unstable. These values are for it undistorted.", "No moments survive from a start with parallel spins.", "It has no gap, as the valence and conduction bands overlap, by at least 0.07 eV.", "With spin–orbit coupling it has no gap, as the valence and conduction bands touch. Without it there is none, as they overlap by at least 0.07 eV.", "Its bands, in r²SCAN, touch or overlap only slightly, and that functional can close a real gap."]}, "run_times": {"relaxation_and_ground_state": ["The learned potential PET-MAD, first guess at the structure, which DFT may not use (8 atoms): 13 s on 4 vCPUs (AMD EPYC).", "Our DFT code, r²SCAN single point, 3 runs (8 atoms): from 11 s (120 k-points, light settings) to 17 s (120 k-points, spin-polarised, light settings) on 4 vCPUs (AMD EPYC), summing to 43 s.", "Our DFT code, r²SCAN relaxation, 3 runs (8 atoms): from 12 s (144 k-points, 4 steps) to 14 s (320 k-points, 4 steps) on 16 vCPUs (AMD EPYC), summing to 39 s.", "Our DFT code, r²SCAN single point with band energies (8 atoms, 168 k-points, bands at 252 k-points): 15 s on 16 vCPUs (AMD EPYC).", "Our DFT code, r²SCAN single point with band energies, 2 runs (8 atoms, 168 k-points): 23 s (bands at 33 k-points) and 23 s (bands at 27 k-points) on 4 vCPUs (AMD EPYC).", "Our DFT code, r²SCAN single point with density of states (8 atoms, 80 k-points, 640-point k-mesh for the density of states): 13 s on 16 vCPUs (AMD EPYC).", "Our DFT code, r²SCAN+SOC single point with density of states (8 atoms, 80 k-points, 640-point k-mesh for the density of states): 2.4 min on 16 vCPUs (AMD EPYC).", "Our DFT code, r²SCAN+SOC single point with band energies (8 atoms, 80 k-points, bands at 16 k-points): 15 s on 16 vCPUs (AMD EPYC).", "Together these used 67 vCPU-minutes."]}}